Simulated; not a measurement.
{"material": "amorphous Ta₄₆Ti₃₈Ge₁₆ oxide", "family": "optical oxide films and glasses", "design": {"base": "Ta", "second": "Ge", "second_percent": 16, "third": "Ti", "third_percent": 38, "fourth": null, "fourth_percent": 0}, "nominal_atomic_percent": {"Ge": 4.95, "O": 69.04, "Ta": 14.24, "Ti": 11.76}, "method": "One cell of this glass, which learned potentials quenched from the melt and DFT then relaxed. One cell's values scatter about the glass's. Springs kept the hot anions from pairing. So fast a quench leaves more disorder than a real glass has, and the composition may really crystallise or unmix. VASP then calculated the cells in r²SCAN+rVV10 at one k-point, without spin. A cell counts as relaxed if no force is over 0.15 eV/Å. A learned potential proposes how the ions follow a strain or a field, and directions in which it slides are pinned. That can leave one cell's modulus a fifth too high. The moduli are Voigt's averages, an upper bound. Neighbours are counted within 1.32 times the cation's usual distance to its three nearest anions, and their means are over the cations. The mean bond length averages each kind of bond's median. The formation energy is from the elements' crystals and molecules, whose runs had their own cutoff and k-meshes, with no correction. The electrons' responses are plain r²SCAN's. The spectrum is of independent electrons on a finer mesh, with the empty bands raised by HSE06's shift. Tauc's line is fitted where α is 30,000 to 200,000 per cm, and no gap is given where it ends well below the cells' lowest transitions. The index is at 633 nm, from ε∞ in a finite field, with that spectrum's dispersion.", "check_against_measurements": {"summary": "Against measurements on dense films and bulk glasses of oxides and oxynitrides, this method's mean error, and its root-mean-square error in a change, were: density 1% low and 5% (45 cases); Young's modulus 18% low and 21% (29 cases); index 1% high and 3% (34 cases); dielectric constant κ 3% low and 37% (76 cases); Tauc gap 13% low and 23% (31 cases, and 1 with no value). Over amorphous materials of all sorts, they were 1% high and 2% for 50 bond lengths, and 1% high and 13% for 53 coordination numbers. No formation energy or thermal conductivity was compared.", "properties": {"density": {"bar": "met", "least_change_taken_as_resolved": "12%"}, "Young's modulus": {"bar": "missed, with an error in a change of 21% (23% among films), against a bar of 11% and 64% for predicting no change", "least_change_taken_as_resolved": "26%"}, "refractive index": {"bar": "missed, with an error in a change of 4.1% among films, against a bar of 3.5% and 19% for predicting no change", "least_change_taken_as_resolved": "7%"}, "dielectric constant κ": {"bar": "missed, with an error in a change of 37% (45% among films), against a bar of 15% and 90% for predicting no change", "least_change_taken_as_resolved": "57%"}, "Tauc gap": {"bar": "missed, with an error in a change of 23%, against a bar of 9% and 39% for predicting no change", "least_change_taken_as_resolved": "26%"}, "mean bond length": {"bar": "missed, with an error in a change of 2.7% among films, against a bar of 2% and 22% for predicting no change", "least_change_taken_as_resolved": "4%"}, "mean coordination number": {"bar": "missed, with an error in a change of 13% (15% among films), against a bar of 10% and 69% for predicting no change", "least_change_taken_as_resolved": "17%"}}}, "atoms_in_the_cell": {"Ge": 5, "O": 69, "Ta": 14, "Ti": 12}, "density_g_per_cm3": 5.809, "youngs_modulus_gpa": 79.061, "mean_coordination": 5.419, "mean_bond_length_angstrom": 1.923, "formation_energy_ev_per_atom": -2.899, "static_dielectric_constant": 17.672, "refractive_index": 2.13, "tauc_gap_ev": 4.334, "bulk_modulus_gpa": 65.199, "shear_modulus_gpa": 30.457, "electronic_dielectric_constant": 4.336, "hse06_gap_between_levels_at_gamma_ev": 4.496, "failures": [], "structure_from_the_learned_potential": {"cubic_cell_side_angstrom": 10.965, "positions_angstrom": {"Ge": [[6.742, 2.765, 0.678], [5.043, 0.144, 3.731], [5.292, 2.046, 5.964], [6.501, 10.872, 7.781], [9.411, 4.464, 5.769]], "O": [[10.114, 0.601, 0.631], [4.547, 5.515, 2.5], [2.036, 2.661, 4.762], [0.086, 3.746, 2.059], [6.795, 9.353, 10.921], [2.101, 6.332, 1.372], [10.916, 8.966, 7.656], [0.105, 7.669, 2.297], [8.899, 3.95, 4.185], [8.227, 1.794, 5.563], [5.061, 0.377, 8.655], [9.716, 3.191, 7.009], [5.996, 0.399, 6.154], [6.807, 10.869, 3.535], [3.346, 5.241, 10.579], [4.15, 3.098, 8.977], [1.621, 4.816, 3.643], [9.06, 1.22, 2.981], [4.977, 2.703, 0.449], [10.879, 0.731, 6.281], [2.369, 8.12, 3.596], [6.87, 3.805, 10.207], [1.373, 3.074, 6.939], [8.78, 10.424, 6.182], [5.247, 1.98, 4.196], [10.35, 1.603, 9.022], [9.858, 9.998, 3.935], [10.932, 5.639, 0.441], [1.612, 1.713, 1.202], [2.463, 7.118, 8.839], [4.382, 0.379, 2.109], [7.858, 6.812, 9.6], [7.817, 0.952, 8.254], [10.512, 6.959, 9.474], [3.229, 0.674, 10.484], [9.287, 9.61, 9.942], [9.599, 4.189, 9.418], [1.173, 8.152, 10.855], [2.731, 5.727, 6.694], [3.698, 1.92, 6.661], [7.793, 7.075, 3.155], [2.199, 0.378, 7.628], [6.461, 4.927, 4.27], [0.687, 1.197, 3.595], [5.265, 5.406, 8.214], [1.333, 9.996, 5.352], [8.458, 5.284, 1.105], [4.923, 7.916, 8.922], [3.948, 4.317, 4.921], [1.65, 2.337, 9.457], [3.757, 8.229, 1.148], [1.097, 4.835, 9.059], [9.868, 5.944, 3.272], [4.756, 9.402, 4.098], [6.138, 3.383, 6.62], [3.376, 3.036, 2.427], [7.44, 1.167, 0.475], [6.854, 3.569, 2.229], [5.608, 6.132, 10.948], [0.092, 5.112, 5.803], [1.17, 10.09, 1.895], [0.909, 10.387, 9.805], [8.114, 5.463, 6.411], [5.346, 6.722, 6.172], [9.943, 7.935, 5.142], [9.008, 9.444, 1.798], [3.276, 0.228, 4.717], [7.015, 9.253, 8.115], [3.399, 8.551, 6.515]], "Ta": [[8.286, 10.41, 0.35], [3.454, 1.373, 8.728], [1.508, 2.828, 2.847], [9.434, 7.912, 3.292], [1.872, 1.0, 5.876], [1.914, 4.492, 5.604], [1.569, 6.247, 10.224], [10.511, 9.587, 5.979], [9.199, 5.69, 10.389], [1.957, 8.386, 1.743], [10.561, 0.156, 2.463], [0.194, 3.287, 8.487], [3.961, 7.074, 7.491], [5.109, 4.541, 9.808]], "Ti": [[8.013, 5.057, 2.98], [3.617, 1.584, 1.077], [0.658, 1.003, 10.398], [8.262, 0.395, 4.404], [4.153, 6.41, 1.028], [10.87, 8.81, 9.49], [4.897, 4.041, 3.481], [6.323, 5.187, 6.126], [6.598, 8.139, 9.509], [9.147, 1.315, 7.044], [0.426, 5.588, 2.286], [3.125, 9.211, 4.838]]}}, "structure_relaxed_by_dft": {"cubic_cell_side_angstrom": 10.936, "positions_angstrom": {"Ge": [[6.755, 2.789, 0.679], [5.025, 0.16, 3.733], [5.292, 2.067, 5.96], [6.479, 10.793, 7.708], [9.376, 4.478, 5.776]], "O": [[10.088, 0.596, 0.621], [4.514, 5.528, 2.565], [2.037, 2.671, 4.735], [0.075, 3.736, 2.03], [6.772, 9.365, 10.808], [2.085, 6.289, 1.383], [10.932, 8.955, 7.618], [0.092, 7.663, 2.302], [8.854, 3.939, 4.199], [8.171, 1.806, 5.597], [5.035, 0.295, 8.596], [9.692, 3.189, 7.0], [5.972, 0.393, 6.094], [6.793, 10.867, 3.506], [3.332, 5.185, 10.567], [4.16, 3.047, 8.929], [1.603, 4.82, 3.631], [9.057, 1.259, 3.004], [4.982, 2.738, 0.422], [10.838, 0.742, 6.217], [2.359, 8.059, 3.602], [6.9, 3.806, 10.156], [1.395, 3.081, 6.916], [8.757, 10.412, 6.181], [5.245, 2.009, 4.187], [10.324, 1.564, 8.967], [9.813, 9.974, 3.913], [10.888, 5.648, 0.423], [1.63, 1.736, 1.167], [2.431, 7.134, 8.84], [4.392, 0.401, 2.093], [7.78, 6.745, 9.549], [7.794, 0.877, 8.269], [10.426, 6.934, 9.428], [3.253, 0.654, 10.458], [9.289, 9.561, 9.883], [9.593, 4.131, 9.421], [1.151, 8.099, 10.85], [2.712, 5.769, 6.671], [3.685, 1.894, 6.63], [7.735, 7.047, 3.163], [2.161, 0.356, 7.582], [6.44, 4.91, 4.305], [0.717, 1.199, 3.557], [5.209, 5.398, 8.186], [1.343, 9.984, 5.297], [8.428, 5.283, 1.116], [4.895, 7.893, 8.963], [3.947, 4.295, 4.972], [1.658, 2.306, 9.413], [3.748, 8.19, 1.156], [1.107, 4.812, 9.026], [9.822, 5.931, 3.276], [4.762, 9.359, 4.075], [6.135, 3.385, 6.655], [3.39, 3.042, 2.424], [7.434, 1.186, 0.503], [6.806, 3.587, 2.241], [5.585, 6.026, 0.038], [0.087, 5.124, 5.813], [1.192, 10.083, 1.906], [0.947, 10.34, 9.801], [8.08, 5.475, 6.437], [5.333, 6.758, 6.167], [9.897, 7.913, 5.135], [8.955, 9.428, 1.772], [3.292, 0.22, 4.66], [6.985, 9.153, 7.956], [3.4, 8.581, 6.532]], "Ta": [[8.271, 10.394, 0.304], [3.445, 1.326, 8.681], [1.524, 2.841, 2.824], [9.382, 7.901, 3.288], [1.877, 0.994, 5.828], [1.913, 4.497, 5.596], [1.589, 6.193, 10.216], [10.493, 9.569, 5.946], [9.142, 5.652, 10.344], [1.943, 8.367, 1.746], [10.526, 0.159, 2.458], [0.198, 3.267, 8.456], [3.942, 7.081, 7.496], [5.1, 4.496, 9.781]], "Ti": [[7.979, 5.062, 2.991], [3.634, 1.597, 1.052], [0.673, 0.985, 10.37], [8.232, 0.437, 4.407], [4.141, 6.372, 1.063], [10.874, 8.752, 9.45], [4.905, 4.039, 3.518], [6.28, 5.202, 6.164], [6.599, 8.134, 9.419], [9.12, 1.3, 7.061], [0.394, 5.571, 2.277], [3.138, 9.159, 4.815]]}}, "run_times": ["melt and quench on the learned potential PET-MAD-S 1.6 (with VASP's single points, to correct its pressure), 6 runs (97 to 100 atoms): 6,905 to 25,436 s each on 4 vCPUs (AMD EPYC, Intel Xeon).", "r²SCAN+rVV10 relaxation in VASP, 6 runs (97 to 100 atoms): 609 to 13,563 s each on 16 vCPUs (AMD EPYC, Intel Xeon).", "r²SCAN response to a field in VASP, 4 runs (97 to 100 atoms): 1,129 to 2,723 s each on 16 vCPUs (AMD EPYC, Intel Xeon).", "r²SCAN+rVV10 force constants in VASP, 4 runs (97 to 100 atoms): 1,003 to 1,901 s each on 16 vCPUs (AMD EPYC, Intel Xeon).", "r²SCAN+rVV10 elastic constants in VASP, 6 runs (97 to 100 atoms): 1,782 to 2,396 s each on 16 vCPUs (AMD EPYC, Intel Xeon).", "HSE06 levels in VASP, 4 runs (97 to 100 atoms): 201 to 414 s each on 16 vCPUs (AMD EPYC, Intel Xeon).", "r²SCAN optical spectrum in VASP, 4 runs (97 to 100 atoms): 564 to 990 s each on 16 vCPUs (AMD EPYC, Intel Xeon)."]}